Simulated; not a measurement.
{"property": "capture of carriers at a defect's level", "host": "α-quartz SiO₂", "formula": "SiO2", "space_group": "P3_221", "defect": "Hf on a site of Si next to S on a site of O", "symbol": "Hf_Si–S_O", "level": "(-1/-2)", "series": ["Capture at the levels of Hf_Si–S_O in α-quartz SiO₂", "Capture at the (-1/-2) level of Hf_Si in α-quartz SiO₂, alone and with a neighbouring defect", "Capture at the (-1/-2) level of S_O in α-quartz SiO₂, alone and with a neighbouring defect"], "method": "Every value is calculated by DFT, and not measured, in our plane-wave PAW DFT code. Each is under its method's name: the screened hybrid HSE06; DD-r²SCAN, which is r²SCAN with a share of 1/ε∞ = 0.417 of unscreened exact exchange; the middle-range hybrid HISS; or plain r²SCAN, whose gap is too narrow. The cell has 144 sites, on r²SCAN's lattice, with one mean-value k-point and smooth cutoffs centred on 510 eV (HSE06 and HISS) and 540 eV (DD-r²SCAN and r²SCAN). Each charge's start came from a search of many sites, shapes and spins in r²SCAN and HSE06, on an earlier build. HSE06 relaxed those starts. To find two states that a downhill path joins, one charge's structure is then given the other charge and relaxed. Each method relaxed both states at those spins, and followed each along the line through the minima, with closed shells kept unpolarised. Lower electronic states were searched for at both minima's structures, and not at the other points. The points take a looser SCF tolerance than the default, which moved a test's energy by under 0.2 meV. Where the carrier leaves its orbital on the defect, the difference of the two curves is extended as a straight line. Levels have Kumagai and Oba's correction (Phys. Rev. B 89, 195205), and count from that method's own band edges. The ions beyond the cell are added, as a second vibration that a point charge displaces, to the relaxation energies, Huang–Rhys factors, light, barriers and cross-sections. Cross-sections follow Alkauskas, Yan and Van de Walle (Phys. Rev. B 90, 075202), on each method's anharmonic curves. All take HSE06's electron–phonon coupling with the bands within 26 meV of the edge, uncorrected for the cell's charge, and a point charge's Sommerfeld factor at HSE06's harmonic mean mass. That analysis is by our own code. There is no spin–orbit coupling, dispersion term, vibrational entropy or narrowing of the gap by vibrations.", "lab_check": {"result": "This kind missed most of the marks that were set before it was compared with measurements. Only its levels passed. The figures are HSE06's, mostly for Si, Ge and GaN, and no gate oxide or silicon nitride was checked.", "levels": "Passed in HSE06 and DD-r²SCAN, and missed in the other two. 55 of 57 were found, and missed by 0.13 eV on average (10% of the gap), and by up to 0.67. DD-r²SCAN's missed by 0.13, HISS's by 0.18 and r²SCAN's by 0.28. Differences within a host missed by 0.14 eV, which is 90% of their mean size, though those over 0.2 eV had the right sign in 93% of pairs. The only three in oxides (Ga₂O₃ and ZnO) were all about 0.4 eV too shallow (34 to 71% of their depth). HSE06's gaps of GaN and AlN are 8% too narrow, and the other hybrids' 5 to 16% too wide. Oxides' gaps may be further off.", "relaxation_energies": "Missed. 20 were too large by 0.17 eV on average (53% of the measured mean), as an offset and not a factor, and the other hybrids' were larger still. In GaN about 0.07 eV of that comes from how the measured ones are defined. Changes within a host were good to 28%, and those over 0.1 eV had the right sign in 96% of pairs. Ten phonon energies were 37% too low, largely as they leave out the ions beyond the cell.", "light": "Missed. All 16 energies were too low, by 0.45 eV on average (17%; DD-r²SCAN's missed by 12% and HISS's by 11%) and by up to 1.3 in ZnO, though changes over 0.2 eV within a host all had the right sign. Ten widths in GaN were within 11% on average, but their order was unreliable.", "cross_sections": "Missed badly. 30 of 44 got a value. The 16 that release under three times their relaxation energy were off by a median factor of 10, and by up to 10⁵. The other 14 were off by a median factor of about 6,000, and by up to 10¹⁰ or more, nearly all too low, as were all 7 at attractive centres.", "barriers": "Missed. The cross-sections' own had a value for only 11, which missed by 0.02 eV on average, or as much as their size. Of the 16 classical barriers on the curves, 8 were under 0.1 eV, and the rest were 0.12 to 2.3 eV. So a high barrier or a small cross-section here doesn't show that the real capture is slow."}, "known_error": "A random sample, of 69 levels of 25 defects, was repeated in HSE06 in a cell about twice as large, at one k-point. In gaps over 2 eV the levels moved by 0.3% of the gap on average, the relaxation energies by 1.5% of their mean and the barriers by 5% of theirs. In narrower gaps those were 1.3%, 7% and 27%, the last mostly in a few cases. Cross-sections typically moved under twofold, but at worst by over 10⁵ (in Ge). By the later, fuller set of those repeats, about one in nine distances between the minima, and one in seven Huang–Rhys factors, moved by 10% or more. Searching 26 crossings in all coordinates changed their barriers by about 20% of their mean, and lowered 5 by over 0.1 eV. In a small cell, VASP's HSE06 repeated 172 sums of the two relaxation energies to 0.3% of their mean in the wider gaps, and to 0.5% in the narrower. In one more it ended in another electronic state, and was 55% higher. A barrier that rests on an extended curve is rough. Searching 61 defects again, with three times the random moves, found a lower state at 7 of their 183 stable charges (4%).", "definitions": "Q is the mass-weighted distance along the straight line from the higher charge's minimum (x = 0) to the lower's (x = 1). A charge's relaxation energy is its energy at the other's structure above its own minimum. Its phonon energy is from the cell's curvature along Q about that minimum, and its Huang–Rhys factor counts the phonons in its relaxation. A barrier on the curves is the least classical energy at which the two states meet, with the carrier at its band's edge. Tunnelling or a crossing off the line can make a real activation energy far lower, and a repulsive centre's field adds to it. Marcus's is (released − λ)²/4λ, for the mean relaxation energy λ, where the two are within twofold. A capture is inverted if it releases more than the final charge's relaxation energy. Light's energies are vertical ones, between the level and that band's edge. They're given where they lie in the gap and both charges keep the carrier on the defect, and don't show that it glows. A width is at half height, for a Gaussian. It takes one vibration along the line for all those in the cell, and so is narrower than they would give wherever soft and stiff ones both take part. A cross-section is for direct capture by many phonons alone, into one final structure, and is the coefficient over √(3kT/m), with the density-of-states mass. It leaves out capture through excited or hydrogen-like states, other vibrations, Auger capture and light, so a real one can be far larger. The carrier is taken to be in its band, though many oxides trap holes by themselves. A host's atom between the sites, with an empty site beside it, has sometimes just swung aside by about 1 Å, with its bonds whole. A small v is a vacancy.", "notes_with_values_in_HSE06_unless_they_name_another_method": ["Some of these results are doubtful; see the notes after them."], "band_gap_eV": {"HSE06": 7.82, "DD-r²SCAN": 10.58, "HISS": 8.97, "r²SCAN": 6.61}, "level_above_valence_band_eV": {"HSE06": 6.9, "DD-r²SCAN": 8.92, "HISS": 7.81, "r²SCAN": 6.12}, "distance_between_the_minima_u½Å": {"HSE06": 8.72, "DD-r²SCAN": 10.06, "HISS": 9.41, "r²SCAN": 8.49}, "longest_move_of_an_atom_Å": {"HSE06": 0.83, "DD-r²SCAN": 0.87, "HISS": 0.85, "r²SCAN": 0.81}, "part_of_each_relaxation_energy_from_ions_beyond_the_cell_eV": 0.33, "states": [{"charge": -1, "net_spin_μB": 1, "structure_in_HSE06": "One Hf lies on a 4-fold site of Si, with 3 O at 1.94 to 1.97 Å and 1 S at 2.42 Å. One S lies between the sites, with 1 Si at 2.06 Å and 1 Hf at 2.42 Å. A 2-fold site of O is empty, 1.61 Å from the Hf and 1.05 Å from the S. Those two atoms are 2.42 Å apart.", "relaxation_energy_eV": {"HSE06": 2.06, "DD-r²SCAN": 2.39, "HISS": 2.32, "r²SCAN": 2.0}, "phonon_energy_meV": {"HSE06": 16, "DD-r²SCAN": 17, "HISS": 17, "r²SCAN": 16}, "Huang_Rhys_factor": {"HSE06": 110.0, "DD-r²SCAN": 130.0, "HISS": 120.0, "r²SCAN": 110.0}}, {"charge": -2, "net_spin_μB": 0, "structure_in_HSE06": "One Hf lies on a 4-fold site of Si, with 3 O at 1.95 to 2.00 Å and 1 S at 2.41 Å. One S lies between the sites, with 2 Si at 2.25 to 2.46 Å, 1 Hf at 2.41 Å and 4 O at 2.67 to 2.90 Å. A 2-fold site of O is empty, 1.37 Å from the Hf and 1.43 Å from the S. Those two atoms are 2.41 Å apart.", "relaxation_is_a_rough_one_from_an_extended_curve_in": "r²SCAN", "relaxation_energy_eV": {"HSE06": 2.14, "DD-r²SCAN": 2.49, "HISS": 2.37, "r²SCAN": 1.94}, "phonon_energy_meV": {"HSE06": 24, "DD-r²SCAN": 25, "HISS": 25, "r²SCAN": 24}, "Huang_Rhys_factor": {"HSE06": 77.0, "DD-r²SCAN": 90.0, "HISS": 85.0, "r²SCAN": 70.0}}], "electron_capture": {"reaction": "Hf_Si–S_O(-1) + e⁻ → Hf_Si–S_O(-2)", "centre": "repulsive", "energy_released_eV": {"HSE06": 0.92, "DD-r²SCAN": 1.66, "HISS": 1.16, "r²SCAN": 0.49}, "Marcus's_barrier_eV": {"HSE06": 0.17, "DD-r²SCAN": 0.06, "HISS": 0.15, "r²SCAN": 0.28}, "absorbed_light_that_frees_the_carrier_eV": {"HSE06": 2.98, "DD-r²SCAN": 4.05, "HISS": 3.48, "r²SCAN": 2.49}, "doubts_on_the_cross_section": "A point charge overstates the repulsion of so heavy or weakly screened a carrier.", "direct_multiphonon_cross_section_at_300_K_cm²": {"HSE06": 2.8e-23, "DD-r²SCAN": 2.4e-21, "HISS": 2.2e-23, "r²SCAN": "under 1e-24"}, "its_range_among_the_hybrids_in_decades": 2.0, "in_HSE06": {"coupling_eV_per_u½Å": 0.043, "coupling_taken_at": "Hf_Si–S_O(-2)", "Sommerfeld_factor_at_300_K": 3.5e-05, "coefficient_at_300_K_cm³_per_s": 4.6e-16, "cross_section_cm²": {"150 K": "under 1e-24", "450 K": 3.2e-21}, "its_activation_energy_near_300_K_eV": 0.35}}, "hole_capture": {"reaction": "Hf_Si–S_O(-2) + h⁺ → Hf_Si–S_O(-1)", "centre": "attractive", "energy_released_eV": {"HSE06": 6.9, "DD-r²SCAN": 8.92, "HISS": 7.81, "r²SCAN": 6.12}, "barrier_rests_on_an_extended_curve_in": "HSE06, DD-r²SCAN, HISS and r²SCAN", "barrier_on_the_curves_eV": {"HSE06": "over 2.5", "DD-r²SCAN": "over 2.5", "HISS": "over 2.5", "r²SCAN": "over 2.5"}, "Marcus's_barrier_eV": {"HSE06": "over 2.5", "DD-r²SCAN": "over 2.5", "HISS": "over 2.5", "r²SCAN": 2.18}, "emitted_light_eV": {"HSE06": 4.85, "DD-r²SCAN": 6.53, "HISS": 5.49, "r²SCAN": 4.12}, "its_width_at_0_K_eV": {"HSE06": 0.59, "DD-r²SCAN": 0.61, "HISS": 0.6, "r²SCAN": 0.59}, "doubts_on_the_cross_section": "In HSE06 the capture releases over three times its relaxation energy, where one vibration gives far too little, and other routes usually take over. An attractive centre often captures much faster through its hydrogen-like states.", "direct_multiphonon_cross_section_at_300_K_cm²": {"HSE06": "under 1e-24", "DD-r²SCAN": "under 1e-24", "HISS": "under 1e-24", "r²SCAN": "under 1e-24"}, "in_HSE06": {"coupling_eV_per_u½Å": 0.014, "coupling_taken_at": "Hf_Si–S_O(-1)", "Sommerfeld_factor_at_300_K": 130.0}}, "agreement_between_methods": {"the_level_lies": {"in the gap's upper half": "HSE06, DD-r²SCAN, HISS and r²SCAN"}, "the_lower_barrier_on_the_curves_is": {"the electron's": "HSE06, DD-r²SCAN, HISS and r²SCAN"}, "the_electron's_capture_is": {"not inverted": "HSE06, DD-r²SCAN, HISS and r²SCAN"}, "the_hole's_capture_is": {"inverted": "HSE06, DD-r²SCAN, HISS and r²SCAN"}, "range_of_λ_among_the_hybrids_as_percent_of_its_mean": 15}, "atoms_in_HSE06": {"orbital_that_takes_the_carrier": "By Löwdin's projections at x = 0.43 and one k-point, which can make like atoms differ, it has 34% on Hf1 (mostly d), 26% on Si1 (mostly p), 15% on S1 (mostly p) and 5% on O4 (mostly p), and 2% on the half of the atoms that is furthest from the defect.", "bonds_and_near_distances_that_change_most_Å_from_-1_to_-2": ["Si2–S1 3.023 → 2.245", "Si1–S1 2.062 → 2.455", "Si2–O8 1.620 → 1.695", "Si2–O6 1.608 → 1.667", "Si2–O5 1.618 → 1.675", "Si2–O7 1.613 → 1.667"], "columns": "atom | place at x = 0, in Å from the defect's middle | move to x = 1, in Å | moments at x = 0 and 1, in μB | Bader charges likewise", "nearest_atoms": ["Hf1 | -1.01 0.11 -0.85 | 0.24 0.04 0.12 | 0.44 0.00 | 2.31 2.47", "S1 | 0.91 0.22 0.62 | -0.41 0.32 0.66 | 0.13 0.00 | -1.39 -1.31", "Si1 | 0.63 -1.82 0.82 | -0.12 -0.02 -0.18 | 0.19 0.00 | 3.00 2.00", "O1 | -2.06 1.51 -0.01 | 0.14 0.17 -0.22 | 0.01 0.00 | -1.52 -1.54", "O2 | 0.03 0.86 -2.35 | 0.19 -0.05 0.06 | 0.01 0.00 | -1.53 -1.53", "O3 | -2.30 -1.05 -1.78 | 0.19 0.00 0.19 | 0.02 0.00 | -1.55 -1.55", "O4 | 0.64 -2.91 -0.41 | -0.09 -0.36 0.20 | 0.05 0.00 | -1.70 -1.69", "O5 | 2.17 2.34 2.10 | 0.06 0.16 0.07 | 0.01 0.00 | -1.68 -1.68", "O6 | 0.20 1.06 3.42 | 0.12 0.20 0.42 | 0.00 0.00 | -1.68 -1.68", "Si2 | 0.67 2.41 2.69 | -0.04 -0.07 -0.07 | 0.00 0.00 | 3.35 3.28", "O7 | -0.36 2.91 1.55 | -0.12 0.22 0.10 | 0.00 0.00 | -1.68 -1.68", "O8 | 0.66 3.55 3.84 | -0.01 0.07 -0.12 | 0.00 0.00 | -1.67 -1.66"]}, "curves_in_HSE06": {"columns": "x | Q in u½Å | the cell's energy in eV above its own minimum, of Hf_Si–S_O(-1) | of Hf_Si–S_O(-2). Brackets mark a point that the curve leaves out, as one charge's electrons are changing their state there or before it, and a dash one that wasn't obtained.", "points": ["-0.82 | -7.17 | 2.630 | (4.682)", "-0.64 | -5.55 | 1.431 | (3.484)", "-0.45 | -3.92 | 0.636 | (2.672)", "-0.28 | -2.40 | 0.212 | (2.205)", "0.00 | 0.00 | 0.000 | 1.810", "0.14 | 1.25 | 0.040 | 1.636", "0.29 | 2.49 | 0.142 | 1.396", "0.43 | 3.74 | 0.292 | 1.070", "0.57 | 4.98 | 0.495 | 0.701", "0.71 | 6.23 | 0.781 | 0.354", "0.86 | 7.47 | 1.180 | 0.099", "1.00 | 8.72 | 1.727 | 0.000", "1.17 | 10.24 | 2.633 | 0.182", "1.31 | 11.43 | 3.544 | 0.628", "1.45 | 12.65 | (4.692) | 1.428", "1.59 | 13.85 | – | 2.629"]}, "host_crystal": {"primitive_cell_Å": ["4.9192 0.0000 0.0000", "-2.4596 4.2602 0.0000", "0.0000 0.0000 5.4160"], "supercell_matrix": [[-2, 1, 0], [-2, -3, 0], [2, 1, 2]], "nearest_image_Å": 13, "means_over_directions_in_r²SCAN": {"optical_permittivity": 2.4, "static_permittivity": 4.5, "mean_longitudinal_optical_phonon_meV": 124}, "masses_of_one_band_and_valley_in_HSE06": {"electron": {"density_of_states": 0.49, "harmonic_mean": 0.49}, "hole": {"density_of_states": 4.2, "harmonic_mean": 3.0}}}, "notes_on_the_results": {"notes_with_values_in_HSE06_unless_they_name_another_method": ["In Hf_Si–S_O(-1), S has left its site.", "Hf_Si–S_O(-1) is never the lowest charge (a negative U), by at least 0.17 eV: 0 and -2 are equal at 7.07 eV from the valence band's edge.", "In Hf_Si–S_O(-2), S has left its site.", "The search for starts, in HSE06 or r²SCAN, met a state a little under its own lowest Hf_Si–S_O(-2), at this charge or another, in which the host had rearranged further or another defect had formed. That state wasn't taken as a start.", "When the lowest Hf_Si–S_O(-2) was given a hole, it relaxed to a state 0.13 eV above the lowest Hf_Si–S_O(-1).", "In HSE06, DD-r²SCAN, HISS and r²SCAN an atom moves by over 0.6 Å, so one straight vibration describes the change only roughly.", "A level that involves a strongly relaxed state can depend on the cell. "]}, "run_times": ["HSE06 relaxation and search for lower electronic states in our DFT code, 4 runs (144 atoms): 19 to 34 s each on one H100.", "HSE06 in our DFT code: both charges' relaxations, the points of both curves, and the searches for lower electronic states (144 atoms): 171 s on one H100.", "HSE06 relaxation of the perfect supercell, and band edges in the primitive cell, in our DFT code (144 atoms): 15 s on one H200.", "HSE06 electron–phonon couplings with the band edges in our DFT code (144 atoms): 106 s on one H100.", "DD-r²SCAN in our DFT code: both charges' relaxations, the points of both curves, and the searches for lower electronic states (144 atoms): 353 s on one H100.", "DD-r²SCAN relaxation of the perfect supercell, and band edges in the primitive cell, in our DFT code (144 atoms): 14 s on one H200.", "HISS in our DFT code: both charges' relaxations, the points of both curves, and the searches for lower electronic states (144 atoms): 292 s on one H100.", "HISS relaxation of the perfect supercell, and band edges in the primitive cell, in our DFT code (144 atoms): 24 s on one H200.", "r²SCAN in our DFT code: both charges' relaxations, the points of both curves, and the searches for lower electronic states (144 atoms): 694 s on 32 vCPUs (Intel Xeon 6975P-C).", "r²SCAN relaxation of the perfect supercell, and band edges in the primitive cell, in our DFT code (144 atoms): 10 s on 32 vCPUs (AMD EPYC)."]}